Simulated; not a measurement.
{"formula": "FeGeF6", "space_group": "P-1", "property": "Bader charges", "method": {"name": "r²SCAN+U (U = 2.5 eV on Fe), with Bader's analysis of the density", "program": "our DFT code", "known_error": "In our tests on over 100 crystals, our DFT code's and VASP's mean charges of an element differed by 0.01 e in the median, and by about 0.3 e at most, in perchlorates, where our DFT code's match a calculation with all the electrons."}, "notes": ["A Bader charge is not an oxidation state: in a salt it's usually smaller, and in an alloy it also counts how the atoms share the space.", "Our own script averages the atoms' charges, and gives any maximum of the density on a bond between two like atoms of a non-metal or metalloid to those atoms.", "The remaining notes are on the crystal's structure and ground state.", "In our tests on five chlorides and bromides, the gap in r²SCAN with a U was up to 1.5 eV too narrow. We have tested no fluoride, whose gap may be several eV too narrow.", "r²SCAN+U can choose the wrong magnetic order, or give one to a crystal that really has none."], "structure": {"cell": {"a": 4.952, "b": 4.975, "c": 5.347, "alpha": 62.94, "beta": 62.58, "gamma": 61.02}, "sites": [["Fe", "1a", 0, 0, 0], ["Ge", "1h", 0.5, 0.5, 0.5], ["F", "2i", 0.1418, 0.391, 0.7349], ["F", "2i", 0.267, 0.852, 0.276], ["F", "2i", 0.4024, 0.7268, 0.731]], "relaxed_in": "r²SCAN+U (U = 2.5 eV on Fe)", "starting_structure": "a calculated one from the Alexandria database"}, "values": {"mean_charges_e": {"Fe": 1.66, "Ge": 2.82, "F": -0.75}, "mean_basin_volumes_Å3": {"Fe": 9.6, "Ge": 5.4, "F": 13.8}}, "ground_state": {"method": "r²SCAN+U", "program": "our DFT code", "energy_above_hull_meV_per_atom": 0, "magnetic_order": "antiferromagnetic"}, "run_times": {"this_property": ["Our DFT code, r²SCAN+U single point with Bader charges (16 atoms, 224 k-points, spin-polarised): 30 s on 16 vCPUs (AMD EPYC)."]}}